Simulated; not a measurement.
{"formula": "La3GaSn6", "space_group": "Cmmm", "property": "optical response and colour of a metal", "method": {"name": "r²SCAN", "program": "dft", "known_error": "In our tests on 21 metals, its reflectance near 633 nm missed the measured one by 4 percentage points in the median, but by 19 to 28 in copper, TiN and AuAl₂, and in an earlier test by 38 in VN."}, "notes": ["The spectrum is that of independent particles, without local fields or spin–orbit coupling. The free electrons' damping isn't calculated, but taken as 0.1 eV. The transitions between bands are smeared by 0.1 eV, and their lifetimes, which would smooth peaks and dips, are left out.", "A reflectance is a flat surface's at normal incidence, and the colour is that of its mirror reflection in daylight. They and ε are means over polarisations. The film is free-standing and has that mean ε, and the sunlight is AM1.5G. The sphere is far smaller than the wavelength, and a value for a range is a mean over photon energy.", "r²SCAN misplaces the f levels of La, so the transitions from or to them are unreliable.", "The lowest plasmon is taken as the first energy at which ε₁ rises through zero with an ε₂ under 2, or under 5 if that zero is sharp. The strongest peak of energy loss can lie far higher. Over 8 eV ε₁ often grazes zero, so the plasmon can be many eV wide, and another zero could have counted. Its energy hasn't been tested against measurement."], "structure": {"cell": {"a": 4.528, "b": 27.079, "c": 4.604}, "sites": [["La", "2a", 0, 0, 0], ["La", "4i", 0, 0.181, 0], ["Ga", "2c", 0.5, 0, 0.5], ["Sn", "4i", 0, 0.4096, 0], ["Sn", "4j", 0, 0.0908, 0.5], ["Sn", "4j", 0, 0.285, 0.5]], "relaxed_in": "r²SCAN", "starting_structure": "a calculated one, made by putting other elements into a structure from the Materials Project or the Crystallography Open Database and relaxing it with the learned potential PET-OMat"}, "values": {"unscreened_plasma_energy_of_free_electrons_eV": 3.83, "least_unscreened_plasma_energy_over_polarisations_eV": 2.73, "polarisation_of_plasmon_and_onset": "along a", "lowest_plasmon_eV": 13.21, "interband_onset_eV": null, "reflectance_percent": {"450 nm": 55, "550 nm": 56, "633 nm": 60, "650 nm": 60}, "permittivity_at_633_nm": {"ε1": -4.6, "ε2": 19}, "interband_ε2": {"0.5 eV": 96, "0.75 eV": 57, "1 eV": 42, "1.25 eV": 32, "1.5 eV": 24, "2 eV": 19, "3 eV": 14, "5 eV": 8.5}, "plasmonic_quality_−ε1/ε2_at_633_nm": 0.24, "colour_CIELAB": {"L*": 80, "a*": 2, "b*": 1, "C*": 3}, "sunlight_absorbed_by_an_opaque_piece_percent": 36, "daylight_through_a_10_nm_film_percent": 24, "width_of_hyperbolic_range_eV": 0.0, "absorption_of_a_small_sphere_in_water_um2_per_um3": {"400 to 700 nm": 16, "700 to 1350 nm": 4.5}, "mean_interband_ε2_from_800_to_2500_nm": 46}, "ground_state": {"method": "r²SCAN", "program": "dft", "energy_above_hull_meV_per_atom": 34, "magnetic_order": "none"}, "notes_on_the_results": {"notes": ["The free electrons' plasma energy is 3.83 eV (4.5 along a, 2.7 along b and 4.1 along c). The plasmon is given for light polarised along a, where the crystal conducts best. With the transitions between bands, the lowest plasmon lies at 13.21 eV, where that polarisation's ε₁ rises through zero and ε₂, with the free electrons' part, is 0.26.", "For light polarised along a, the ε₂ of the transitions between bands is already over 1 at 0.3 eV, the lowest energy that is looked at, so no onset is given. A clear window, in which it stays under 1 just above the plasmon, is looked for only where the plasmon lies under 5 eV.", "At 633 nm, by axis, ε is −9.8 + 18i along a, 3.8 + 24i along b and −7.7 + 17i along c. Depending on the polarisation, it reflects 65% along a, 54% along b and 62% along c, a contrast of 11 points.", "The absorption of a small sphere of it in water has no strong, clear peak between 0.5 and 5 eV, but rises to 63 μm² per μm³ by 5 eV. The sphere's plasmon needs ε₁ near −3.5 and a small ε₂.", "From 1.28 eV to 2.20 eV, ε₁ is negative for one polarisation and positive for another, and that is the widest of several such stretches. But to count as hyperbolic it has to be larger in size than ε₂ in both, and no such range is 0.05 eV wide. Within that stretch it comes nearest at 1.92 eV, where ε is −10 + 18i along a, 3.7 + 23i along b and −8.1 + 17i along c."]}, "run_times": {"this_property": ["r²SCAN single point with independent-particle optics (10 atoms, 200 k-points, 179 bands, k·p interpolation between the k-points): 3.1 min on 4 vCPUs (AMD EPYC)."]}}